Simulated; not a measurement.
{"material": "amorphous SiO₂/largely crystalline HfO₂ with an oxide layer of 75% Sr and 25% Ho", "family": "dipole layers between amorphous silica and largely crystalline hafnia", "design": {"dopant": "Sr", "codopant": "Ho", "share": 25}, "added_cations_1e14_per_cm2": {"Ho": 1.81, "Sr": 5.44}, "method": "Learned potentials made this structure. NEP89 quenched the two films, and PET-MAD relaxed them, and then, with every mass set to 25 u, melted the middle of the stack at 5000 K, held it at 3200 K for 4.5 ps, cooled it to 1400 K in 9 ps and then to 100 K, and relaxed it. r²SCAN in our DFT code at 500 eV (PAW, Γ point, dipole correction) then relaxed it for up to 12 steps, towards 0.12 eV/Å. Atoms tagged 0 stayed where the potentials put them, and those tagged 2 moved as one body. The undoped stacks' and crystalline oxides' values were calculated beforehand in our DFT code, with the same PAW files. A threshold shift is the vacuum step of a blank, which is the same stack with a layer of HfO₂, less this stack's. The learned potential is poor for open 4f shells, so it melted Y in place of Ho, and only the DFT relaxation tells the two apart. There Ho is trivalent, with its 4f electrons held in the core, so their levels are left out of the gap.", "check_against_measurements": "This method missed its check: for six elements, differences between mean shifts were 0.32 V off, where 0.25 was allowed and predicting no change gives 0.44. That supports a large change's direction, and not its size. The other quantities are unchecked. No measured shift was compared for Ho. Measured with Sr alone, in other stacks: the most negative of five caps of unknown dose (Kirsch et al., Applied Physics Letters, 2008), whose shifts were 0.25 to 0.6 V in size (Sivasubramani et al., VLSI Symposium 2007).", "limits": "There is no silicon channel, gate metal or fixed charge, and the layer was put at the interface by hand. The potentials have no explicit long-range electrostatics. PET-MAD's energies favour large dipoles more than r²SCAN's do, so it probably exaggerates differences between layers. The slab's free faces can set its gap. The melt's height is fixed by an assumed volume for each oxide, which the added thickness mostly repeats.", "note": "This is one small glass. Its step scatters from glass to glass by 0.6 to 1.2 V, depending on the layer, so only the mean of many is a prediction. A state's shares are as our DFT code divides it among the atoms, and another division would give other shares.", "caution": "Some of these results are doubtful; see the notes after them.", "zero_of_the_shifts": "The blank only adds HfO₂ to HfO₂, which should shift nothing, yet its vacuum step lies 0.26 ± 0.05 V from that of the stack with no layer, for an unknown cause. So the zero of these shifts is unsure by about that much, and those from the blank were mostly more negative than the measured ones.", "threshold_shift_of_all_cells_V": {"mean": -0.954, "standard_error": 0.081, "cells": 128, "mean_from_the_stack_with_no_layer": -0.689}, "r2SCAN": {"vacuum_step_hafnia_less_silica_eV": -1.223, "slab_gap_eV": 3.914, "highest_filled_state_shares": {"O": 0.93, "Si": 0.01, "Hf": 0.04, "Sr": 0.02, "Ho": 0.0}, "lowest_empty_state_shares": {"O": 0.41, "Si": 0.0, "Hf": 0.58, "Sr": 0.0, "Ho": 0.01}, "threshold_shift_V": -0.053, "largest_force_left_eV_per_angstrom": 0.103, "dopants": {"Ho": {"effective_coordination_number": 4.59, "oxygen_bond_angstrom": 2.2, "share_of_its_oxygens_on_Si": 0.4, "share_of_its_oxygens_on_Hf": 0.5}, "Sr": {"effective_coordination_number": 5.03, "oxygen_bond_angstrom": 2.493, "share_of_its_oxygens_on_Si": 0.48, "share_of_its_oxygens_on_Hf": 0.52}}, "Si_O_Si_bridges": 42, "oxygens_on_one_Si": 12, "O_O_bonds": 0}, "structure_from_the_learned_potentials": {"cell_angstrom": [10.5, 10.5, 29.0], "elements": "O O O O O O Si O Si Si Si O O O O O Si Si Si O O O O O O Si Si Si O O O Si O O O O Si O O O O Si O O O O Si Si O O Si Si O O Si O O O O O Si Si Si Si O O O Si O O O Si O O Hf O O Hf Hf Hf O O O Hf O O O O Hf O O O Hf O O Hf O O O O Hf O Hf O O Hf O O O O O O Hf Hf Hf O Hf Hf O O O Hf Hf O Hf O O O Hf O Hf O O O O O O O O Hf Hf O O Hf O Sr O O O Ho Sr O O Sr Sr O O Ho O Sr Sr", "tags": "01000110010010111010110110011101111010000110111101110000110000011010101022221112112112212212212122211122122221112211111112221112121121212122221111111111111111111", "positions_angstrom": [[2.609, 7.785, 8.211], [5.234, 4.745, 12.513], [5.663, 5.964, 8.428], [4.306, 8.141, 6.262], [8.296, 1.01, 6.099], [9.237, 8.255, 11.158], [10.2, 0.489, 16.893], [8.242, 5.737, 7.423], [5.286, 4.387, 8.362], [9.13, 3.916, 11.249], [10.488, 8.053, 6.377], [6.395, 3.799, 7.352], [2.931, 2.859, 11.658], [2.153, 3.563, 5.643], [5.302, 3.905, 9.884], [1.291, 9.664, 9.411], [1.02, 5.67, 11.015], [8.825, 5.439, 5.936], [1.28, 8.079, 9.051], [3.838, 4.085, 7.7], [4.206, 1.235, 9.747], [1.688, 5.567, 12.487], [0.274, 1.742, 5.932], [7.521, 3.991, 11.248], [6.6, 8.225, 11.606], [6.728, 1.001, 6.429], [0.624, 3.317, 6.177], [4.402, 0.383, 13.727], [7.708, 6.74, 9.772], [9.969, 0.334, 10.762], [6.477, 1.127, 8.057], [5.478, 0.414, 9.141], [9.897, 5.415, 11.19], [6.357, 0.011, 10.44], [5.517, 2.268, 11.767], [6.797, 8.0, 7.447], [0.644, 3.332, 9.274], [1.538, 8.068, 5.859], [9.853, 0.628, 8.127], [2.889, 5.972, 6.187], [6.051, 10.086, 6.006], [9.569, 9.669, 11.844], [1.228, 1.816, 9.534], [4.785, 4.361, 5.283], [5.79, 10.186, 13.182], [1.498, 4.49, 10.004], [4.032, 1.764, 11.285], [0.331, 0.46, 9.398], [9.567, 6.902, 5.639], [9.625, 3.248, 9.848], [6.636, 9.811, 11.856], [7.918, 7.258, 11.315], [9.976, 4.324, 5.607], [4.895, 9.647, 8.327], [7.15, 6.618, 8.24], [6.222, 2.207, 5.446], [10.124, 9.681, 16.025], [1.257, 7.132, 10.349], [7.487, 4.775, 5.174], [0.604, 3.731, 7.731], [3.409, 4.463, 6.166], [5.507, 8.925, 7.009], [6.265, 3.812, 5.732], [5.922, 3.816, 11.394], [0.119, 9.7, 13.029], [0.049, 7.833, 8.028], [9.95, 1.835, 16.029], [2.859, 7.511, 6.627], [8.023, 6.399, 12.667], [9.984, 9.557, 6.028], [4.73, 1.796, 14.438], [9.77, 0.587, 6.52], [8.928, 3.668, 21.812], [1.935, 8.919, 21.819], [7.178, 10.332, 22.298], [3.678, 1.273, 23.827], [2.468, 3.404, 17.72], [1.047, 3.053, 16.321], [1.828, 3.99, 19.585], [5.43, 2.42, 23.4], [10.01, 4.229, 17.481], [6.42, 8.132, 15.396], [3.684, 8.964, 23.778], [1.841, 0.298, 19.359], [1.402, 4.993, 15.797], [1.931, 6.197, 22.01], [7.181, 6.523, 23.822], [0.116, 10.284, 20.21], [7.18, 5.082, 22.296], [1.931, 3.669, 21.815], [5.016, 5.582, 17.726], [5.433, 3.666, 21.814], [3.679, 10.332, 22.301], [7.098, 5.034, 19.887], [8.93, 8.916, 21.816], [5.309, 5.86, 19.613], [0.181, 6.523, 23.824], [5.428, 0.945, 22.012], [7.18, 1.274, 23.822], [7.162, 4.144, 16.176], [3.286, 5.384, 16.724], [4.384, 4.356, 15.324], [8.929, 2.42, 23.398], [3.681, 3.714, 23.772], [3.277, 7.169, 15.917], [1.932, 7.668, 23.402], [1.93, 0.946, 22.011], [0.179, 1.274, 23.825], [3.682, 6.521, 23.823], [9.076, 0.354, 18.118], [0.505, 5.356, 20.21], [5.364, 9.946, 18.06], [0.18, 10.333, 22.3], [3.68, 5.082, 22.296], [8.002, 4.489, 17.997], [6.135, 7.692, 19.34], [6.678, 1.006, 18.197], [5.674, 2.794, 15.962], [7.419, 0.201, 20.084], [1.821, 2.723, 14.535], [8.124, 10.223, 12.415], [5.431, 7.669, 23.398], [1.93, 2.419, 23.4], [0.179, 8.965, 23.776], [4.638, 8.968, 19.697], [2.618, 8.96, 18.838], [1.244, 0.751, 17.484], [8.93, 0.944, 22.01], [1.734, 7.217, 19.84], [5.428, 8.917, 21.813], [0.01, 6.264, 17.255], [6.879, 1.086, 16.223], [5.431, 6.194, 22.008], [0.672, 2.243, 19.7], [7.178, 8.965, 23.772], [0.224, 7.743, 18.688], [7.18, 3.716, 23.774], [8.567, 6.359, 17.807], [0.177, 3.716, 23.771], [0.18, 5.084, 22.297], [8.931, 7.669, 23.401], [8.931, 6.196, 22.01], [8.009, 2.597, 18.868], [9.235, 1.455, 19.899], [2.021, 5.908, 18.318], [10.049, 5.37, 13.814], [5.377, 2.444, 17.855], [3.682, 0.244, 20.242], [3.612, 4.696, 20.195], [4.71, 8.754, 16.261], [0.944, 1.555, 12.648], [9.715, 3.23, 12.561], [3.629, 9.887, 14.72], [1.382, 8.613, 14.824], [8.016, 9.795, 14.899], [3.757, 7.233, 20.214], [3.563, 0.539, 12.312], [3.189, 4.118, 13.412], [10.225, 7.004, 15.51], [8.502, 8.364, 19.33], [6.389, 5.991, 14.427]]}, "structure_after_r2SCAN": {"cell_angstrom": [10.5, 10.5, 29.0], "elements": "O O O O O O Si O Si Si Si O O O O O Si Si Si O O O O O O Si Si Si O O O Si O O O O Si O O O O Si O O O O Si Si O O Si Si O O Si O O O O O Si Si Si Si O O O Si O O O Si O O Hf O O Hf Hf Hf O O O Hf O O O O Hf O O O Hf O O Hf O O O O Hf O Hf O O Hf O O O O O O Hf Hf Hf O Hf Hf O O O Hf Hf O Hf O O O Hf O Hf O O O O O O O O Hf Hf O O Hf O Sr O O O Ho Sr O O Sr Sr O O Ho O Sr Sr", "tags": "01000110010010111010110110011101111010000110111101110000110000011010101022221112112112212212212122211122122221112211111112221112121121212122221111111111111111111", "positions_angstrom": [[2.609, 7.785, 8.211], [5.321, 4.775, 12.434], [5.663, 5.964, 8.428], [4.306, 8.141, 6.262], [8.296, 1.01, 6.099], [9.259, 8.385, 11.071], [10.236, 0.961, 16.736], [8.242, 5.737, 7.423], [5.286, 4.387, 8.362], [9.192, 4.0, 11.261], [10.488, 8.053, 6.377], [6.395, 3.799, 7.352], [2.949, 2.854, 11.663], [2.153, 3.563, 5.643], [5.313, 3.878, 9.861], [1.305, 9.692, 9.378], [1.113, 5.702, 10.963], [8.825, 5.439, 5.936], [1.284, 8.11, 9.04], [3.838, 4.085, 7.7], [4.22, 1.203, 9.781], [1.794, 5.579, 12.419], [0.274, 1.742, 5.932], [7.583, 4.016, 11.137], [6.665, 8.307, 11.722], [6.728, 1.001, 6.429], [0.624, 3.317, 6.177], [4.526, 0.554, 13.798], [7.696, 6.816, 9.764], [10.05, 0.468, 10.736], [6.477, 1.127, 8.057], [5.491, 0.405, 9.148], [9.99, 5.468, 11.119], [6.397, 0.001, 10.427], [5.57, 2.28, 11.73], [6.797, 8.0, 7.447], [0.742, 3.351, 9.269], [1.538, 8.068, 5.859], [9.853, 0.628, 8.127], [2.889, 5.972, 6.187], [6.051, 10.086, 6.006], [9.632, 9.785, 11.778], [1.343, 1.835, 9.416], [4.785, 4.361, 5.283], [5.917, 10.376, 13.223], [1.606, 4.539, 9.938], [4.061, 1.762, 11.311], [0.39, 0.519, 9.358], [9.567, 6.902, 5.639], [9.772, 3.228, 9.945], [6.699, 9.915, 11.888], [7.967, 7.366, 11.277], [9.976, 4.324, 5.607], [4.895, 9.647, 8.327], [7.15, 6.618, 8.24], [6.222, 2.207, 5.446], [10.302, 10.163, 15.859], [1.304, 7.193, 10.358], [7.487, 4.775, 5.174], [0.604, 3.731, 7.731], [3.409, 4.463, 6.166], [5.507, 8.925, 7.009], [6.265, 3.812, 5.732], [5.994, 3.814, 11.338], [0.194, 9.804, 12.946], [0.049, 7.833, 8.028], [9.954, 2.304, 15.882], [2.859, 7.511, 6.627], [8.137, 6.452, 12.579], [9.984, 9.557, 6.028], [4.752, 2.075, 14.321], [9.77, 0.587, 6.52], [8.994, 4.248, 21.66], [2.001, 9.499, 21.667], [7.244, 10.913, 22.145], [3.744, 1.853, 23.674], [2.552, 3.865, 17.653], [1.092, 3.424, 16.289], [1.874, 4.532, 19.461], [5.496, 3.0, 23.248], [10.087, 4.668, 17.412], [6.53, 8.321, 15.322], [3.749, 9.544, 23.625], [1.919, 0.829, 19.215], [1.423, 5.357, 15.706], [1.997, 6.777, 21.857], [7.247, 7.104, 23.669], [0.196, 10.812, 20.051], [7.245, 5.663, 22.144], [1.996, 4.25, 21.663], [4.949, 6.483, 17.512], [5.499, 4.246, 21.661], [3.745, 10.912, 22.149], [7.106, 5.528, 19.651], [8.995, 9.497, 21.663], [5.357, 6.44, 19.432], [0.247, 7.104, 23.672], [5.494, 1.526, 21.86], [7.246, 1.854, 23.67], [7.22, 4.58, 16.038], [3.317, 5.741, 16.529], [4.46, 4.657, 15.233], [8.995, 3.001, 23.245], [3.747, 4.295, 23.619], [3.318, 7.415, 15.544], [1.998, 8.248, 23.249], [1.996, 1.527, 21.859], [0.245, 1.855, 23.672], [3.748, 7.102, 23.67], [9.115, 0.796, 17.955], [0.565, 5.928, 20.061], [5.487, 10.335, 17.868], [0.246, 10.914, 22.148], [3.746, 5.663, 22.144], [8.079, 4.938, 17.839], [6.25, 8.233, 19.292], [6.793, 1.399, 18.002], [5.828, 3.114, 15.753], [7.475, 0.683, 19.948], [1.888, 3.002, 14.537], [8.205, 10.345, 12.372], [5.497, 8.249, 23.245], [1.996, 3.0, 23.247], [0.245, 9.545, 23.623], [4.743, 9.542, 19.571], [2.679, 9.521, 18.676], [1.248, 1.332, 17.369], [8.996, 1.524, 21.857], [1.825, 7.75, 19.642], [5.494, 9.498, 21.661], [0.073, 6.715, 17.12], [7.039, 1.459, 16.035], [5.497, 6.775, 21.855], [0.693, 2.793, 19.584], [7.243, 9.546, 23.62], [0.319, 8.261, 18.488], [7.246, 4.297, 23.622], [8.652, 6.818, 17.687], [0.243, 4.296, 23.619], [0.246, 5.664, 22.145], [8.996, 8.249, 23.248], [8.997, 6.776, 21.858], [8.058, 3.05, 18.701], [9.298, 1.947, 19.739], [2.087, 6.414, 18.141], [10.158, 5.618, 13.781], [5.466, 2.816, 17.619], [3.765, 0.808, 20.081], [3.665, 5.293, 20.035], [4.871, 8.731, 16.346], [0.887, 1.737, 12.775], [9.691, 3.405, 12.648], [3.866, 10.111, 14.9], [1.567, 8.965, 14.733], [8.147, 9.919, 14.854], [3.838, 7.822, 20.044], [3.643, 0.564, 12.389], [3.298, 4.194, 13.338], [10.278, 7.426, 15.367], [8.614, 8.803, 19.272], [6.347, 6.289, 14.18]]}, "notes_on_the_results": {"known_limit": "Where our DFT code holds a lanthanide's 4f shell in the core, it uses pslibrary's PAW files with an added f projector. That projector was set by agreement with VASP, so a repeat in VASP isn't wholly independent. "}, "run_times": ["melt and quench of 2 cells with the learned potential PET-MAD, 64 runs (161 atoms): 2,515 to 6,656 s each on 4 vCPUs (AMD EPYC, Intel Xeon).", "r²SCAN relaxation in our DFT code, 128 runs (161 atoms): 128 to 1,848 s each on 16 vCPUs (AMD EPYC, Intel Xeon).", "HSE06 single point in our DFT code, 4 runs (161 atoms): 502 to 836 s each on 16 vCPUs (AMD EPYC, Intel Xeon)."]}